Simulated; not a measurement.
{"material": "amorphous Fe₇₆Hf₁₆Cr₈", "nominal_atomic_percent": {"Cr": 8.0, "Fe": 76.0, "Hf": 16.0}, "how_its_cells_were_made": "The learned potential PET-OMat-S 1.0 cooled 4 melts of about 100 atoms (starting temperature 1700 to 1900 K) at 14 to 15 K/ps, with its pressure corrected to DFT's, to 45% of their starting temperature, and then to 300 K in a few ps. VASP, in r²SCAN at one k-point, with collinear spin from a ferromagnetic start, then relaxed each glass's atoms and volume at 0 K. So fast a quench leaves more disorder than a real glass has, and the composition may really crystallise or unmix.", "cell": "Number 2 of 4. One cell's values scatter about the glass's.", "atoms_in_the_cell": {"Cr": 8, "Fe": 76, "Hf": 16}, "structure": {"method": "A learned potential's quench, relaxed in r²SCAN by VASP.", "cubic_cell_side_angstrom": 11.063, "positions_angstrom": {"Cr": [[3.94, 1.21, 10.16], [0.02, 3.85, 0.92], [0.84, 9.64, 6.41], [4.36, 9.84, 10.86], [5.48, 8.26, 7.32], [9.3, 6.95, 4.3], [2.01, 5.66, 7.03], [7.51, 7.28, 0.34]], "Fe": [[8.62, 5.6, 2.06], [10.18, 3.67, 9.62], [0.76, 3.39, 7.59], [7.53, 7.84, 2.87], [9.09, 4.51, 4.2], [2.05, 7.1, 9.4], [6.8, 4.97, 0.1], [3.97, 6.23, 8.24], [8.63, 9.4, 4.22], [10.0, 1.7, 8.11], [6.7, 5.75, 4.33], [4.28, 5.47, 3.23], [3.73, 3.01, 2.93], [9.4, 2.69, 2.7], [5.52, 1.54, 3.52], [2.48, 0.03, 0.7], [1.06, 6.41, 0.53], [5.76, 2.45, 0.33], [4.04, 8.31, 9.27], [6.42, 8.96, 9.8], [10.98, 4.93, 5.65], [0.88, 0.87, 7.14], [6.03, 9.04, 1.29], [7.75, 7.73, 7.6], [8.62, 9.73, 10.79], [6.21, 6.71, 9.26], [4.02, 6.7, 5.44], [7.26, 10.74, 8.42], [6.07, 6.28, 1.97], [7.33, 1.29, 1.88], [9.78, 5.83, 10.93], [6.16, 10.15, 3.58], [9.15, 3.71, 7.19], [3.86, 4.01, 7.03], [5.03, 7.84, 3.48], [2.28, 5.03, 4.52], [3.73, 9.4, 2.23], [2.54, 9.12, 4.65], [4.48, 4.41, 1.01], [6.83, 7.89, 5.27], [3.4, 0.29, 3.75], [8.35, 5.76, 6.28], [0.98, 7.15, 5.47], [8.57, 3.62, 0.58], [3.0, 2.63, 0.66], [4.77, 10.5, 8.1], [11.05, 8.96, 4.22], [0.04, 8.2, 10.16], [1.98, 8.66, 0.48], [4.75, 9.54, 5.43], [6.49, 0.16, 10.7], [10.98, 5.86, 2.87], [5.5, 1.68, 8.49], [4.78, 0.52, 1.58], [1.33, 9.95, 2.52], [7.98, 5.15, 8.96], [0.21, 10.4, 0.25], [5.03, 3.97, 4.99], [10.07, 0.01, 3.11], [8.03, 10.13, 1.97], [0.5, 3.75, 3.62], [9.74, 10.75, 5.88], [2.96, 10.96, 6.32], [7.48, 3.06, 5.07], [7.93, 0.79, 4.27], [2.2, 4.67, 1.87], [6.63, 3.6, 7.17], [3.06, 1.79, 7.97], [8.91, 7.68, 9.54], [1.02, 0.18, 4.62], [5.96, 5.81, 6.9], [9.64, 8.27, 6.32], [2.99, 8.36, 7.03], [7.25, 10.09, 6.11], [0.56, 8.05, 7.84], [8.0, 1.38, 6.79]], "Hf": [[4.11, 6.85, 0.31], [9.53, 1.12, 0.45], [2.08, 4.52, 9.85], [0.98, 1.69, 9.95], [10.26, 2.16, 5.25], [2.06, 10.09, 9.04], [2.16, 7.25, 2.92], [1.12, 1.59, 2.3], [10.5, 5.91, 8.24], [10.2, 8.25, 1.67], [5.13, 4.15, 9.35], [9.95, 10.2, 8.63], [5.37, 1.27, 5.98], [2.42, 2.46, 5.34], [6.64, 3.74, 2.62], [7.77, 2.39, 9.39]]}}, "density": {"method": "The volume that VASP's r²SCAN gave after the learned potential's quench.", "known_error": "Against 31 measured amorphous metals it was 3% high on average, and its root-mean-square error in a change was 9%.", "g_per_cm3": 9.22}}